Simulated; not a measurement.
{"formula": "BeZnSn2As4", "space_group": "I-42m", "property": "Raman spectrum", "method": {"name": "harmonic modes at Γ, from force constants, Born charges and Raman tensors by perturbation theory in r²SCAN, with Placzek's formula for a powder's areas at 532 nm and 300 K, off resonance", "program": "The DFT code, with our own scripts for the modes, their symmetries and their areas", "known_error": "In our tests on 40 insulators, half of 110 measured Raman lines were met within 1.4%, and nine in ten within 7%."}, "notes": ["Strongest means of largest area. Widths aren't calculated, and a narrow line may stand taller.", "Only a few kinds of bond are examined in naming a mode's motion, so it may also stretch others.", "Stability away from Γ wasn't calculated.", "The values leave out spin–orbit coupling.", "The remaining notes are on the crystal's structure and ground state.", "With spin–orbit coupling a gap in r²SCAN is usually too narrow, so it needn't be nearer the real one than the gap without."], "caution": "Some of these results are doubtful; see the notes after them.", "values": {"lines_allowed_by_symmetry": 14, "strongest_line_cm-1": null, "strongest_line_percent_of_area": null, "strongest_line_efficiency_1e-9_per_cm_per_sr": null, "total_efficiency_1e-9_per_cm_per_sr": null, "lines": [{"frequency_cm-1": 75, "symmetry": "E", "area_percent_of_strongest": null, "kinetic_energy_and_motion": "As 44%, Zn 29%, Sn 26%"}, {"frequency_cm-1": 84, "symmetry": "B1", "area_percent_of_strongest": null, "kinetic_energy_and_motion": "Sn 70%, As 30%"}, {"frequency_cm-1": 109, "symmetry": "E", "area_percent_of_strongest": null, "kinetic_energy_and_motion": "Sn 55%, As 43%"}, {"frequency_cm-1": 110, "symmetry": "B2", "area_percent_of_strongest": null, "kinetic_energy_and_motion": "Zn 62%, As 31%"}, {"frequency_cm-1": 185, "symmetry": "A1", "area_percent_of_strongest": null, "kinetic_energy_and_motion": "As 100%"}, {"frequency_cm-1": 195, "symmetry": "E", "area_percent_of_strongest": null, "kinetic_energy_and_motion": "As 35%, Sn 34%, Zn 29%"}, {"frequency_cm-1": 207, "symmetry": "A1", "area_percent_of_strongest": null, "kinetic_energy_and_motion": "As 100%"}, {"frequency_cm-1": 210, "symmetry": "B2", "area_percent_of_strongest": null, "kinetic_energy_and_motion": "As 70%, Zn 27%"}, {"frequency_cm-1": 223, "symmetry": "E", "area_percent_of_strongest": null, "kinetic_energy_and_motion": "As 59%, Zn 27%"}, {"frequency_cm-1": 226, "symmetry": "E", "area_percent_of_strongest": null, "kinetic_energy_and_motion": "As 64%, Sn 33%"}, {"frequency_cm-1": 238, "symmetry": "B2", "area_percent_of_strongest": null, "kinetic_energy_and_motion": "Sn 56%, As 43%"}, {"frequency_cm-1": 244, "symmetry": "B1", "area_percent_of_strongest": null, "kinetic_energy_and_motion": "As 70%, Sn 30%"}, {"frequency_cm-1": 443, "symmetry": "B2", "area_percent_of_strongest": null, "kinetic_energy_and_motion": "Be 93%; stretches Be–As"}, {"frequency_cm-1": 482, "symmetry": "E", "area_percent_of_strongest": null, "kinetic_energy_and_motion": "Be 93%; stretches Be–As"}], "optical_modes_by_where_symmetry_allows_them": {"Raman": "2A1 + 2B1", "Raman and infrared": "4B2 + 6E", "neither Raman nor infrared": "A2"}, "mean_electronic_permittivity": 12.69}, "structure": {"cell": {"a": 5.781, "c": 11.359}, "sites": [["Be", "2a", 0, 0, 0], ["Zn", "2b", 0, 0, 0.5], ["Sn", "4d", 0, 0.5, 0.25], ["As", "8i", 0.2364, 0.2364, 0.1066]], "relaxed_in": "r²SCAN", "starting_structure": "a calculated one from the Alexandria database"}, "ground_state": {"method": "r²SCAN", "program": "dft", "energy_above_hull_meV_per_atom": 4, "magnetic_order": "none"}, "notes_on_the_results": {"notes": ["In r²SCAN the least direct gap is only 0.60 eV, under our limit of 0.7 eV, below which a response of third order depends strongly on the gap, and may not be converged. So the lines' areas are unsettled, and nothing that rests on them counts as a value.", "By the unsettled areas, the line of largest area, at 207 cm⁻¹ and of symmetry A1, has an efficiency of 16618 × 10⁻⁹ per cm and steradian, and 23% of the area of all the transverse lines. Together, they have 72035 × 10⁻⁹ per cm and steradian.", "The line at 226 cm⁻¹ is 98% as strong as the strongest, so a small error could make them change places.", "In the vibration at 207 cm⁻¹, with the largest move of an atom taken as 0.1 Å, the first-order changes of length include +0.06 Å for Be–As (2.28 Å long), +0.04 Å for Zn–As (2.47 Å long) and −0.06 Å for Sn–As (2.62 Å long).", "With a least direct gap of only 0.60 eV in r²SCAN, the Raman strengths are rough, and in our test a gap of 1.2 eV gave ZnO the wrong strongest line. They grow fast as a gap narrows, so any error in the gap shows in them, and a laser of 2.33 eV that is near the real gap, or above it, gives other strengths, by resonance.", "Polar modes are given at their transverse frequencies, with only the Raman area that is scattered within about 15 cm⁻¹ of those. Their longitudinal and oblique waves scatter at other frequencies, up to 487 cm⁻¹, and are left out of the lines, the total and the shares.", "The remaining notes are on the crystal's structure and ground state.", "In r²SCAN, a gap as narrow as this crystal's is often half the real one, or less."]}, "run_times": {"this_property": ["r²SCAN DFPT Γ-point phonons, permittivity and Born charges with their ground state (8 atoms, 200 k-points, further k-points of its own for the field's response): 1.7 min on 16 vCPUs (AMD EPYC).", "r²SCAN DFPT Raman tensors and χ⁽²⁾ with their ground state (8 atoms, 4×4×4 k-mesh, 9×9×9 k-mesh for the density and further k-points of its own for the field's response): 9.2 min on 16 vCPUs (AMD EPYC).", "Together these used 2.9 vCPU-hours."]}}